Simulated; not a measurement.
{"formula": "K2Zn(CN)4", "space_group": "Fd-3m", "property": "relaxed structure and ground state", "method": {"name": "PBE", "program": "dft", "in_general": "The crystal is relaxed with density functional theory in a plane-wave PAW code, using PBE, a GGA functional, with spin. DFT starts from a learned potential's guess (PET-MAD or PET-OMat) where that lies near the starting structure, and from the starting structure too where the guess goes far. A few collinear magnetic orders are tried wherever a moment survives, and the relaxation keeps the starting symmetry unless such an order lowers it. All this is at 0 K, for perfectly ordered crystals, without zero-point energy, spin–orbit coupling, a Hubbard U or long-range dispersion forces."}, "values": {"volume_Å3_per_atom": 23.21, "density_g_per_cm3": 1.61, "formation_energy_eV_per_atom": -0.137, "band_gap_eV": 6.07, "least_direct_gap_eV": 6.14, "magnetic_order": "none"}, "structure": {"origin_choice": 2, "cell": {"a": 12.688}, "sites": [["K", "16c", 0, 0, 0], ["Zn", "8b", 0.375, 0.375, 0.375], ["C", "32e", 0.2836, 0.2836, 0.2836], ["N", "32e", 0.2303, 0.2303, 0.2303]], "relaxed_in": "PBE", "starting_structure": "a calculated one from the Materials Project", "before_relaxation": {"space_group": "Fd-3m", "origin_choice": 2, "cell": {"a": 12.698}, "sites": [["K", "16c", 0, 0, 0], ["Zn", "8b", 0.375, 0.375, 0.375], ["C", "32e", 0.2835, 0.2835, 0.2835], ["N", "32e", 0.2301, 0.2301, 0.2301]]}}, "notes_on_the_results": {"notes": ["Relaxed K₂Zn(CN)₄: space group Fd-3m, 22 atoms in the primitive cell, 23.21 Å³ per atom, 1.61 g/cm³", "Neighbours: K has 6 N at 2.94 Å [KN₆ octahedron, angles 80 to 100°]. Zn has 4 C at 2.01 Å [ZnC₄ tetrahedron]. C has 1 N at 1.17 Å and 1 Zn at 2.01 Å (N–C–Zn 180°). N has 1 C at 1.17 Å and 3 K at 2.94 Å.", "Formation energy: −0.137 eV per atom, from bcc K (space group Im-3m), hcp Zn (space group P6_3/mmc), graphite (space group P6_3/mmc) and N₂ molecules.", "Magnetism: no moments survive from a start with parallel spins.", "Band gap (PBE): 6.07 eV, indirect, from X to Γ. The least direct gap is 6.14 eV, at Γ."]}, "run_times": {"this_calculation": ["The learned potential PET-MAD, first guess at the structure, which DFT may not use (22 atoms): 9 s on 4 vCPUs (AMD EPYC).", "PBE single point, 2 runs (22 atoms): 9 s (5×5×5 k-mesh) and 18 s (3×3×3 k-mesh, spin-polarised) on 4 vCPUs.", "PBE relaxation (22 atoms, 3×3×3 k-mesh, 5 steps): 8 s on 4 vCPUs (AMD EPYC).", "PBE single point with band energies, 2 runs (22 atoms, 3×3×3 k-mesh): 10 s (bands at 17 k-points) and 25 s (bands at 22 k-points) on 4 vCPUs.", "Together these used 5.3 vCPU-minutes."]}}